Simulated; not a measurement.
{"formula": "Ca3InP3", "space_group": "Pnma", "property": "point defect", "of": {"defect": "Sn on In's site"}, "method": {"name": "HSE06 supercell at one k-point, with the atoms held where r²SCAN left them after a search in PBEsol, and corrected for its size", "program": "VASP 6.6.1, with our DFT code for the band gap and the permittivities, and pydefect 0.10.1 for the correction"}, "notes": ["Charges from +1 to −1 were calculated, in a supercell of 84 atoms whose images lie 12.1 Å apart. There, at one mean-value k-point, away from Γ, VASP relaxed eleven defect structures with PBEsol, and then, with r²SCAN, the best at each charge that the defect held. A relaxation stops, often at its first step in the second functional, once it is predicted to gain under 4 meV more in the first or 8 meV in the second, and that gain is counted. One that runs out of steps may have up to 50 meV left. The size correction (after Kumagai and Oba) uses a static permittivity of 16 to 22 by axis.", "Only the nearest neighbours are listed, so longer bonds may be left out.", "The remaining notes are on the crystal's structure and ground state.", "The gap in r²SCAN is typically 20 to 30% too narrow, by our tests."], "caution": "Some of these results are doubtful; see the notes after them.", "structure": {"cell": {"a": 12.064, "b": 4.145, "c": 13.512}, "sites": [["Ca", "4c", 0.0665, 0.25, 0.1016], ["Ca", "4c", 0.2698, 0.25, 0.2896], ["Ca", "4c", 0.3471, 0.25, 0.0053], ["In", "4c", 0.0508, 0.25, 0.7], ["P", "4c", 0.0511, 0.25, 0.367], ["P", "4c", 0.1028, 0.25, 0.8865], ["P", "4c", 0.2526, 0.25, 0.6287]], "relaxed_in": "r²SCAN", "starting_structure": "a calculated one from the Materials Project"}, "values": {"host_band_gap_eV": 1.68, "stable_charges": null, "transition_levels": [{"charges": "+1/-1", "above_valence_band_eV": null, "below_conduction_band_eV": null}]}, "ground_state": {"method": "r²SCAN", "program": "our DFT code", "energy_above_hull_meV_per_atom": 0, "magnetic_order": "none"}, "notes_on_the_results": {"notes": ["VASP then ran HSE06 on four of the defect's structures and on the perfect cell, with the atoms held. Those are the states that were stable in r²SCAN or might become so, and the hybrid hasn't tested any other charge. The valence-band top is the perfect cell's highest level, moved by r²SCAN's step from its k-point to the true top, and the gap of 1.7 eV is HSE06's by our DFT code.", "As the Fermi level rises through the gap, the defect's charge seems to go from +1 to −1. (+1/−1) isn't settled: at a charge of 0, the study in r²SCAN, with self-interaction taken out, traps its electron, and the hybrid binds it less than that study does, and by under 0.6 eV if at all, on a structure from that study. Whatever that state's energy, the charges +1 and −1 cross 1.39 eV above the valence-band top and 0.29 eV below the conduction-band bottom, so the donor level is at least that deep. The charge of −1 may not be stable at all, since the state at a charge of 0 may lie lower.", "Counting from the valence-band top, the study from r²SCAN's energies, in the same gap, has (+1/0) at 1.19 eV; (0/−1) unsettled at 1.48 eV. That study's energy at a charge of 0 isn't plain r²SCAN's, whose self-interaction tends to spread a carrier. The trapped electron's energy is taken from its orbital, as calculated in the same structure without that carrier. Not all of that study's levels are settled.", "At a charge of +1, it has 4 P at 2.53 Å, where In had 4 P at 2.57 to 2.62 Å. At a charge of −1, it has 4 P at 2.73 to 3.00 Å and 2 Ca at 3.31 Å, where In had 4 P at 2.57 to 2.62 Å and 2 Ca at 3.23 Å, and lies 0.3 Å off the site.", "With self-interaction taken out, the study in r²SCAN traps an electron 0.49 eV from the conduction-band bottom, at a charge of 0. Methods can differ by half an eV or more on such a carrier, even on one structure.", "These further numbers aren't settled. A state at a charge of 0 isn't counted, since a carrier is bound less than in r²SCAN with its self-interaction taken out. If it is counted, then by HSE06's own states, at +1, 0 and −1, the metastable (+1/0) lies 0.26 eV below the conduction-band bottom."], "on_the_method": {"known_error": "Twenty donors' levels were 0.13 eV from measured ones on average, but the eight deeper than 0.1 eV were 0.3 off and the worst 1.2."}}, "run_times": {"this_property": ["Our DFT code, r²SCAN single point (28 atoms, 20 k-points): 23 s on 4 vCPUs (Intel Xeon 6975P-C).", "Our DFT code, HSE06 single point with band energies (28 atoms, 12 k-points, bands at 1 k-point): 2.0 min on 32 vCPUs (Intel Xeon).", "Our DFT code, r²SCAN single point with band energies (28 atoms, 32 k-points, bands at 4 k-points): 13 s on 16 vCPUs (Intel Xeon).", "Our DFT code, r²SCAN DFPT Γ-point phonons, permittivity and Born charges with their ground state (28 atoms, 40 k-points, 176-point k-mesh for the density and further k-points of its own for the field's response): 7.5 min on 16 vCPUs (AMD EPYC).", "pydefect, finite-size charge corrections, 20 runs: 2 to 5 s each on 4 vCPUs (AMD EPYC), summing to 58 s.", "Its runs, timed or not, include those on the perfect crystal, and the semilocal search for the defect's structures."]}}